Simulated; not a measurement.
{"formula": "Cs5Au2O", "space_group": "Cmcm", "property": "Bader charges", "method": {"name": "r²SCAN, with Bader's analysis of the density", "program": "our DFT code", "known_error": "In our tests on over 100 crystals, our DFT code's and VASP's mean charges of an element differed by 0.01 e in the median, and by about 0.3 e at most, in perchlorates, where our DFT code's match a calculation with all the electrons."}, "notes": ["Sites are numbered by element in the order of the structure's list, and are given only where an element's atoms differ by 0.05 e or more.", "A Bader charge is not an oxidation state: in a salt it's usually smaller, and in an alloy it also counts how the atoms share the space.", "Our own script averages the atoms' charges, and gives any maximum of the density on a bond between two like atoms of a non-metal or metalloid to those atoms.", "The values leave out spin–orbit coupling.", "The remaining notes are on the crystal's structure and ground state.", "r²SCAN can give a metal moments that are too large, or that the real one lacks, and can choose the wrong order."], "caution": "Some of these results are doubtful; see the notes after them.", "structure": {"cell": {"a": 6.776, "b": 16, "c": 15.767}, "sites": [["Cs", "4c", 0, 0.1969, 0.25], ["Cs", "8f", 0, 0.1973, 0.6212], ["Cs", "8f", 0, 0.4429, 0.627], ["Au", "8f", 0, 0.3317, 0.0679], ["O", "4c", 0, 0.6794, 0.25]], "relaxed_in": "r²SCAN", "starting_structure": "a calculated one from the Alexandria database"}, "values": {"mean_charges_e": null}, "ground_state": {"method": "r²SCAN", "program": "our DFT code", "energy_above_hull_meV_per_atom": 70, "magnetic_order": "ferromagnetic", "kind_of_order_is_decided_in_this_method": false}, "notes_on_the_results": {"notes": ["A run for this analysis departs from the ground state's: a moment differs by 0.95 μB. So one of the two isn't converged, or they are in different states. For that reason its figures, which follow, don't count as the crystal's values.", "Bader charges, in e, as each element's mean: Cs +0.65, Au −0.89 and O −1.46.", "Where an element's atoms differ, their charges by site are: Cs1 +0.53, Cs2 +0.70 and Cs3 +0.66.", "The atoms' regions have mean volumes, in Å³, of: Cs 51.4, Au 55.2 and O 22.3. They leave out 9% of the cell, where the density is under 0.001 electrons per bohr³.", "The remaining notes are on the crystal's structure and ground state.", "The magnetic order is undecided, since a rougher run with opposed spins, which are slight within the atomic spheres, ended near or below parallel spins and wasn't followed up."]}, "run_times": {"this_property": ["Our DFT code, r²SCAN single point with Bader charges (16 atoms, 144 k-points, spin-polarised): 4.9 min on 16 vCPUs (Intel Xeon)."]}}